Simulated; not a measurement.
{"formula": "MnFePt6", "space_group": "P4/mmm", "property": "optical response and colour of a metal", "method": {"name": "r²SCAN", "program": "dft", "known_error": "In our tests on 21 metals, its reflectance near 633 nm missed the measured one by 4 percentage points in the median, but by 19 to 28 in copper, TiN and AuAl₂, and in an earlier test by 38 in VN."}, "notes": ["The spectrum is that of independent particles, without local fields or spin–orbit coupling. The free electrons' damping isn't calculated, but taken as 0.1 eV. The transitions between bands are smeared by 0.1 eV, and their lifetimes, which would smooth peaks and dips, are left out.", "A reflectance is a flat surface's at normal incidence, and the colour is that of its mirror reflection in daylight. They and ε are means over polarisations. The film is free-standing and has that mean ε, and the sunlight is AM1.5G. The sphere is far smaller than the wavelength, and a value for a range is a mean over photon energy. The dip is the lowest clear local minimum from 390 to 750 nm, and its place is only rough.", "These are the figures of the magnetic order that is given, and can change much with that order. The plasma energy and colour can be far off if the moments are false.", "The lowest plasmon is taken as the first energy at which ε₁ rises through zero with an ε₂ under 2, or under 5 if that zero is sharp.", "The remaining notes are on the crystal's structure and ground state.", "r²SCAN can give a metal moments that are too large, or that the real one lacks, and can choose the wrong order."], "values": {"unscreened_plasma_energy_of_free_electrons_eV": 5.73, "least_unscreened_plasma_energy_over_polarisations_eV": 5.58, "polarisation_of_plasmon_and_onset": "none, as they are those of the mean ε", "lowest_plasmon_eV": null, "interband_onset_eV": null, "reflectance_percent": {"450 nm": 59, "550 nm": 65, "633 nm": 67, "650 nm": 68}, "permittivity_at_633_nm": {"ε1": -10, "ε2": 33}, "dip_in_reflectance": {"wavelength_nm": 440, "reflectance_percent": 59}, "interband_ε2": {"0.5 eV": 48, "0.75 eV": 47, "1 eV": 40, "1.25 eV": 37, "1.5 eV": 37, "2 eV": 31, "3 eV": 20, "5 eV": 5.7}, "plasmonic_quality_−ε1/ε2_at_633_nm": 0.31, "colour_CIELAB": {"L*": 85, "a*": 0, "b*": 4, "C*": 4}, "sunlight_absorbed_by_an_opaque_piece_percent": 33, "daylight_through_a_10_nm_film_percent": 15, "width_of_hyperbolic_range_eV": 0.0, "absorption_of_a_small_sphere_in_water_um2_per_um3": {"400 to 700 nm": 11, "700 to 1350 nm": 3.5}, "mean_interband_ε2_from_800_to_2500_nm": 42}, "structure": {"cell": {"a": 3.896, "c": 7.818}, "sites": [["Mn", "1a", 0, 0, 0], ["Fe", "1b", 0, 0, 0.5], ["Pt", "1c", 0.5, 0.5, 0], ["Pt", "1d", 0.5, 0.5, 0.5], ["Pt", "4i", 0, 0.5, 0.2539]], "relaxed_in": "r²SCAN", "starting_structure": "a calculated one from the Alexandria database"}, "ground_state": {"method": "r²SCAN", "program": "dft", "energy_above_hull_meV_per_atom": 0, "magnetic_order": "ferromagnetic"}, "notes_on_the_results": {"notes": ["The free electrons' plasma energy is 5.73 eV (5.8 across c and 5.6 along c). The mean ε₁ first rises through zero at 1.41 eV, but with an ε₂ of 38 that is too damped to count as a plasmon. The mean ε has no plasmon up to 24 eV.", "The mean ε₂ of the transitions between bands is already over 1 at 0.3 eV, the lowest energy that is looked at, so no onset is given.", "The absorption of a small sphere of it in water has no strong, clear peak between 0.5 and 5 eV, but rises to 94 μm² per μm³ by 5 eV. The sphere's plasmon needs ε₁ near −3.5 and a small ε₂.", "From 1.39 eV to 1.75 eV, ε₁ is negative for one polarisation and positive for another, and that is the widest of several such stretches. But to count as hyperbolic it has to be larger in size than ε₂ in both, and no such range is 0.05 eV wide. Within that stretch it comes nearest at 1.70 eV, where ε is −4.5 + 42i across c and 4.7 + 45i along c."]}, "run_times": {"this_property": ["r²SCAN single point with independent-particle optics (8 atoms, 784 k-points, 196-point k-mesh for the optics, 153 bands, k·p interpolation between the k-points, spin-polarised): 2.3 min on 4 vCPUs (AMD EPYC)."]}}